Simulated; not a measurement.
{"formula": "C16H16NOP", "space_group": "P2_1", "property": "electric field gradients and quadrupole couplings", "method": {"name": "r²SCAN+rVV10", "program": "dft", "known_error": "In our tests on 74 crystals, 83 quadrupole couplings of various elements lay typically 10% from the measured ones, and within 25% four times in five, though small ones can be far off."}, "notes": ["The gradients are for atoms at rest. Vzz is the tensor's principal value of largest size. A coupling is the size of eQVzz/h, for the isotope's tabulated quadrupole moment Q (Stone, IAEA, INDC(NDS)-0833, 2021). A site's number counts its element's sites in the structure's order.", "Our tests had no ²H, and no ¹⁴N in a molecule. Where water or a CH₃, NH₃ or NH₄ group turns, a measured coupling is an average, and can be far smaller.", "The remaining notes are on the crystal's structure and ground state.", "In a crystal of molecules, the gap in r²SCAN+rVV10 was typically 35 to 45% narrower than by G₀W₀ in our tests."], "values": {"sites": {"C1": {"Vzz_1e21_V_per_m2": 3.02, "asymmetry": 0.04}, "C2": {"Vzz_1e21_V_per_m2": 2.19, "asymmetry": 0.23}, "C3": {"Vzz_1e21_V_per_m2": 3.06, "asymmetry": 0.1}, "C4": {"Vzz_1e21_V_per_m2": 1.89, "asymmetry": 0.69}, "C5": {"Vzz_1e21_V_per_m2": 2.13, "asymmetry": 0.26}, "C6": {"Vzz_1e21_V_per_m2": -2.87, "asymmetry": 0.39}, "C7": {"Vzz_1e21_V_per_m2": -3.61, "asymmetry": 0.18}, "C8": {"Vzz_1e21_V_per_m2": 2.89, "asymmetry": 0.06}, "C9": {"Vzz_1e21_V_per_m2": 2.61, "asymmetry": 0.11}, "C10": {"Vzz_1e21_V_per_m2": 3.41, "asymmetry": 0.26}, "C11": {"Vzz_1e21_V_per_m2": 0.83, "asymmetry": 0.09}, "C12": {"Vzz_1e21_V_per_m2": 4.51, "asymmetry": 0.09}, "C13": {"Vzz_1e21_V_per_m2": 2.29, "asymmetry": 0.34}, "C14": {"Vzz_1e21_V_per_m2": 2.08, "asymmetry": 0.42}, "C15": {"Vzz_1e21_V_per_m2": -2.51, "asymmetry": 0.06}, "C16": {"Vzz_1e21_V_per_m2": 2.83, "asymmetry": 0.18}, "H1": {"Vzz_1e21_V_per_m2": 2.86, "asymmetry": 0.07, "isotope": "2H", "quadrupole_coupling_size_MHz": 0.198, "highest_NQR_line_MHz": 0.152}, "H2": {"Vzz_1e21_V_per_m2": 2.85, "asymmetry": 0.08, "isotope": "2H", "quadrupole_coupling_size_MHz": 0.197, "highest_NQR_line_MHz": 0.152}, "H3": {"Vzz_1e21_V_per_m2": 2.89, "asymmetry": 0.08, "isotope": "2H", "quadrupole_coupling_size_MHz": 0.2, "highest_NQR_line_MHz": 0.154}, "H4": {"Vzz_1e21_V_per_m2": 2.88, "asymmetry": 0.06, "isotope": "2H", "quadrupole_coupling_size_MHz": 0.199, "highest_NQR_line_MHz": 0.152}, "H5": {"Vzz_1e21_V_per_m2": 2.82, "asymmetry": 0.07, "isotope": "2H", "quadrupole_coupling_size_MHz": 0.195, "highest_NQR_line_MHz": 0.149}, "H6": {"Vzz_1e21_V_per_m2": 2.89, "asymmetry": 0.06, "isotope": "2H", "quadrupole_coupling_size_MHz": 0.2, "highest_NQR_line_MHz": 0.153}, "H7": {"Vzz_1e21_V_per_m2": 2.85, "asymmetry": 0.07, "isotope": "2H", "quadrupole_coupling_size_MHz": 0.197, "highest_NQR_line_MHz": 0.151}, "H8": {"Vzz_1e21_V_per_m2": 2.78, "asymmetry": 0.03, "isotope": "2H", "quadrupole_coupling_size_MHz": 0.192, "highest_NQR_line_MHz": 0.145}, "H9": {"Vzz_1e21_V_per_m2": 2.65, "asymmetry": 0.08, "isotope": "2H", "quadrupole_coupling_size_MHz": 0.183, "highest_NQR_line_MHz": 0.141}, "H10": {"Vzz_1e21_V_per_m2": 2.84, "asymmetry": 0.03, "isotope": "2H", "quadrupole_coupling_size_MHz": 0.196, "highest_NQR_line_MHz": 0.149}, "H11": {"Vzz_1e21_V_per_m2": 2.65, "asymmetry": 0.09, "isotope": "2H", "quadrupole_coupling_size_MHz": 0.183, "highest_NQR_line_MHz": 0.142}, "H12": {"Vzz_1e21_V_per_m2": 2.95, "asymmetry": 0.08, "isotope": "2H", "quadrupole_coupling_size_MHz": 0.204, "highest_NQR_line_MHz": 0.157}, "H13": {"Vzz_1e21_V_per_m2": 2.63, "asymmetry": 0.04, "isotope": "2H", "quadrupole_coupling_size_MHz": 0.182, "highest_NQR_line_MHz": 0.138}, "H14": {"Vzz_1e21_V_per_m2": 2.78, "asymmetry": 0.03, "isotope": "2H", "quadrupole_coupling_size_MHz": 0.192, "highest_NQR_line_MHz": 0.145}, "H15": {"Vzz_1e21_V_per_m2": 2.84, "asymmetry": 0.05, "isotope": "2H", "quadrupole_coupling_size_MHz": 0.197, "highest_NQR_line_MHz": 0.15}, "H16": {"Vzz_1e21_V_per_m2": 2.74, "asymmetry": 0.09, "isotope": "2H", "quadrupole_coupling_size_MHz": 0.189, "highest_NQR_line_MHz": 0.146}, "P": {"Vzz_1e21_V_per_m2": -8.22, "asymmetry": 0.79}, "O": {"Vzz_1e21_V_per_m2": 17.2, "asymmetry": 0.73, "isotope": "17O", "quadrupole_coupling_size_MHz": 10.6, "highest_NQR_line_MHz": 2.94}, "N": {"Vzz_1e21_V_per_m2": -5.76, "asymmetry": 0.09, "Vzz_axis": "at 89° to its shortest bond (to C)", "isotope": "14N", "quadrupole_coupling_size_MHz": 2.85, "highest_NQR_line_MHz": 2.2}}}, "structure": {"cell": {"a": 7.668, "b": 7.955, "c": 11.017, "beta": 94.4}, "sites": [["C", "2a", -0.0092, 0, 0.2286], ["C", "2a", 0.044, 0.8271, 0.0145], ["C", "2a", 0.1123, 0.3115, 0.9305], ["C", "2a", 0.141, 0.395, 0.8228], ["C", "2a", 0.1473, 0.0179, 0.1748], ["C", "2a", 0.1663, 0.1417, 0.6314], ["C", "2a", 0.1749, 0.9302, 0.0683], ["C", "2a", 0.2449, 0.5268, 0.2697], ["C", "2a", 0.273, 0.3868, 0.3462], ["C", "2a", 0.3113, 0.3652, 0.7661], ["C", "2a", 0.368, 0.5058, 0.6846], ["C", "2a", 0.3721, 0.8479, 0.9231], ["C", "2a", 0.3791, 0.638, 0.2517], ["C", "2a", 0.4239, 0.9649, 0.6139], ["C", "2a", 0.4559, 0.1067, 0.6899], ["C", "2a", 0.4366, 0.3553, 0.4033], ["H", "2a", 0.0272, 0.5679, 0.688], ["H", "2a", 0.0451, 0.2114, 0.6312], ["H", "2a", 0.0614, 0.7583, 0.9316], ["H", "2a", 0.1165, 0.5492, 0.2242], ["H", "2a", 0.2141, 0.2308, 0.9722], ["H", "2a", 0.1648, 0.304, 0.3621], ["H", "2a", 0.2502, 0.0984, 0.215], ["H", "2a", 0.2762, 0.5226, 0.6047], ["H", "2a", 0.283, 0.8759, 0.8432], ["H", "2a", 0.3777, 0.624, 0.7347], ["H", "2a", 0.3623, 0.7145, 0.9464], ["H", "2a", 0.3555, 0.7468, 0.1943], ["H", "2a", 0.4117, 0.3487, 0.8409], ["H", "2a", 0.4958, 0.4774, 0.6524], ["H", "2a", 0.4569, 0.2467, 0.4623], ["H", "2a", 0.5053, 0.8781, 0.9031], ["P", "2a", 0.2011, 0.9576, 0.5539], ["O", "2a", 0.3349, 0.9507, 0.0241], ["N", "2a", 0.3076, 0.2033, 0.6985]], "relaxed_in": "r²SCAN+rVV10", "starting_structure": "a measured one from the Crystallography Open Database"}, "ground_state": {"method": "r²SCAN+rVV10", "program": "dft", "energy_above_hull_meV_per_atom": 208, "magnetic_order": "none"}, "notes_on_the_results": {"notes": ["Among the atoms of N, Vzz lies along 2 different directions.", "By Löwdin's projections, N's p orbital along the axis of Vzz holds 1.48 electrons, and the two across it 1.19 each on average. These counts move charge from anions to cations, so they compare only between sites with like neighbours, and to about 0.03 electron. In our tests such counts followed large changes of a gradient, but not always those of about 10%."]}, "run_times": {"this_property": ["r²SCAN+rVV10 single point with electric field gradients (70 atoms, 60 k-points): 27 s on 16 vCPUs (AMD EPYC).", "r²SCAN+rVV10 single point (70 atoms, 60 k-points): 44 s on 16 vCPUs (AMD EPYC).", "Together these used 19 vCPU-minutes."]}}